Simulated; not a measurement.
{"formula": "V6MoRh", "space_group": "Cmmm", "property": "electric field gradients and quadrupole couplings", "method": {"name": "r²SCAN", "program": "dft", "known_error": "In our tests on 74 crystals, 83 quadrupole couplings of various elements lay typically 10% from the measured ones, and within 25% four times in five, though small ones can be far off."}, "notes": ["The gradients are for atoms at rest. Vzz is the tensor's principal value of largest size. A coupling is the size of eQVzz/h, for the isotope's tabulated quadrupole moment Q (Stone, IAEA, INDC(NDS)-0833, 2021). A site's number counts its element's sites in the structure's order."], "caution": "Some of these results are doubtful; see the notes after them.", "values": {"sites": {"V1": {"Vzz_1e21_V_per_m2": -0.61, "asymmetry": 0.9, "Vzz_axis": "towards a neighbouring Mo", "isotope": "51V", "quadrupole_coupling_size_MHz": 0.771, "highest_NQR_line_MHz": 0.151}, "V2": {"Vzz_1e21_V_per_m2": 0.35, "asymmetry": 0.63, "Vzz_axis": "along a", "isotope": "51V", "quadrupole_coupling_size_MHz": 0.445, "highest_NQR_line_MHz": 0.091}, "V3": {"Vzz_1e21_V_per_m2": -1.69, "asymmetry": 0.1, "Vzz_axis": "along a", "isotope": "51V", "quadrupole_coupling_size_MHz": 2.13, "highest_NQR_line_MHz": 0.456}, "Mo": {"Vzz_1e21_V_per_m2": 7.64, "asymmetry": 0.3, "isotope": "95Mo", "quadrupole_coupling_size_MHz": 4.06, "highest_NQR_line_MHz": 1.2}, "Rh": {"Vzz_1e21_V_per_m2": -1.54, "asymmetry": 0.24}}}, "structure": {"cell": {"a": 5.998, "b": 8.537, "c": 4.21}, "sites": [["V", "4e", 0.25, 0.25, 0], ["V", "4h", 0.2439, 0, 0.5], ["V", "4j", 0, 0.2508, 0.5], ["Mo", "2a", 0, 0, 0], ["Rh", "2b", 0.5, 0, 0]], "relaxed_in": "r²SCAN", "starting_structure": "a calculated one from the Alexandria database"}, "ground_state": {"method": "r²SCAN", "program": "dft", "energy_above_hull_meV_per_atom": 7, "magnetic_order": "none"}, "notes_on_the_results": {"notes": ["At V1, a coarser mesh of k-points changes the gradient by 7%.", "By Löwdin's projections, V1's d orbitals hold 3.95 electrons, and dxy + dx²−y² − (dxz + dyz)/2 − dz² is −0.04, with z along the axis of Vzz; V2's d orbitals hold 3.95 electrons, and dxy + dx²−y² − (dxz + dyz)/2 − dz² is +0.02, with z along the axis of Vzz; V3's d orbitals hold 4.02 electrons, and dxy + dx²−y² − (dxz + dyz)/2 − dz² is 0.00, with z along the axis of Vzz. These counts move charge from anions to cations, so they compare only between sites with like neighbours, and to about 0.03 electron. A positive imbalance makes Vzz more positive, but uneven p orbitals, which aren't counted, often outweigh it.", "At Mo and Rh, a coarser mesh of k-points may change the gradient by up to a quarter, or by 0.04 × 10²¹ V/m² where it is small.", "Where the asymmetry is near 1, Vzz's sign and axis say little."]}, "run_times": {"this_property": ["r²SCAN single point with electric field gradients, 2 runs (8 atoms): 13 s (1,728 k-points) and 25 s (3,920 k-points) on 16 vCPUs (AMD EPYC).", "r²SCAN single point (8 atoms, 768 k-points): 30 s on 4 vCPUs (AMD EPYC).", "Together these used 12 vCPU-minutes."]}}